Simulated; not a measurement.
{"material": "amorphous SiO₂/largely crystalline HfO₂ with an oxide layer of 75% Ca and 25% Sr", "family": "dipole layers between amorphous silica and largely crystalline hafnia", "design": {"dopant": "Sr", "codopant": "Ca", "share": 75}, "added_cations_1e14_per_cm2": {"Ca": 5.44, "Sr": 1.81}, "method": "Learned potentials made this structure. NEP89 quenched the two films, and PET-MAD relaxed them, and then, with every mass set to 25 u, melted the middle of the stack at 5000 K, held it at 3200 K for 4.5 ps, cooled it to 1400 K in 9 ps and then to 100 K, and relaxed it. r²SCAN at 500 eV (PAW, Γ point, dipole correction) then relaxed it for up to 12 steps, towards 0.12 eV/Å. Atoms tagged 0 stayed where the potentials put them, and those tagged 2 moved as one body. The undoped stacks' and crystalline oxides' values were calculated beforehand in the DFT code, with the same PAW files. A threshold shift is the vacuum step of a blank, which is the same stack with a layer of HfO₂, less this stack's.", "check_against_measurements": "This method missed its check: for six elements, differences between mean shifts were 0.32 V off, where 0.25 was allowed and predicting no change gives 0.44. That supports a large change's direction, and not its size. The other quantities are unchecked. No measured shift was compared for Ca. Measured with Sr alone, in other stacks: the most negative of five caps of unknown dose (Kirsch et al., Applied Physics Letters, 2008), whose shifts were 0.25 to 0.6 V in size (Sivasubramani et al., VLSI Symposium 2007).", "limits": "There is no silicon channel, gate metal or fixed charge, and the layer was put at the interface by hand. The potentials have no explicit long-range electrostatics. PET-MAD's energies favour large dipoles more than r²SCAN's do, so it probably exaggerates differences between layers. The slab's free faces can set its gap. The melt's height is fixed by an assumed volume for each oxide, which the added thickness mostly repeats.", "note": "This is one small glass. Its step scatters from glass to glass by 0.6 to 1.2 V, depending on the layer, so only the mean of many is a prediction. A state's shares are as the DFT code divides it among the atoms, and another division would give other shares.", "zero_of_the_shifts": "The blank only adds HfO₂ to HfO₂, which should shift nothing, yet its vacuum step lies 0.26 ± 0.05 V from that of the stack with no layer, for an unknown cause. So the zero of these shifts is unsure by about that much, and those from the blank were mostly more negative than the measured ones.", "threshold_shift_of_all_cells_V": {"mean": -0.994, "standard_error": 0.088, "cells": 128, "mean_from_the_stack_with_no_layer": -0.729}, "r2SCAN": {"vacuum_step_hafnia_less_silica_eV": -1.406, "slab_gap_eV": 3.459, "highest_filled_state_shares": {"Si": 0.04, "O": 0.95, "Hf": 0.0, "Sr": 0.01, "Ca": 0.01}, "lowest_empty_state_shares": {"Si": 0.0, "O": 0.39, "Hf": 0.61, "Sr": 0.0, "Ca": 0.0}, "threshold_shift_V": -0.616, "largest_force_left_eV_per_angstrom": 0.065, "dopants": {"Ca": {"effective_coordination_number": 4.62, "oxygen_bond_angstrom": 2.341, "share_of_its_oxygens_on_Si": 1.0, "share_of_its_oxygens_on_Hf": 0.38}, "Sr": {"effective_coordination_number": 4.29, "oxygen_bond_angstrom": 2.453, "share_of_its_oxygens_on_Si": 0.78, "share_of_its_oxygens_on_Hf": 0.22}}, "Si_O_Si_bridges": 36, "oxygens_on_one_Si": 24, "O_O_bonds": 0}, "structure_from_the_learned_potentials": {"cell_angstrom": [10.5, 10.5, 29.0], "elements": "Si O Si O Si O Si Si O O O Si O Si O O O Si O O O O Si O Si O O O O Si O O O O O O Si Si Si Si Si O O O O O Si O O O O O O O O O Si O O O Si Si O O O Si O Si O O Si Si O O Hf Hf O O Hf O Hf O O O O Hf Hf O Hf O Hf O O Hf O O O O O Hf O Hf O O O O Hf O O O O Hf O O Hf O O Hf Hf O O Hf O Hf Hf O Hf O O O Hf O O O Hf O O O O O O Hf Hf O O O Sr O Ca Ca O O Ca O Ca Ca Sr Ca O O", "tags": "0101000011111101111111011001100100101110100001111000001000010100110100101212211221211221122211122111212111112212111122111222121212212212221212221111111111111111", "positions_angstrom": [[3.743, 9.258, 7.477], [1.292, 4.514, 15.047], [0.996, 9.025, 6.635], [0.39, 9.259, 15.826], [5.669, 6.847, 7.643], [3.729, 0.395, 7.69], [1.188, 6.043, 6.316], [9.689, 3.949, 6.084], [7.348, 0.683, 11.458], [1.398, 1.179, 15.969], [3.245, 10.159, 12.713], [6.401, 1.187, 10.172], [1.409, 8.246, 10.842], [1.341, 5.382, 13.637], [6.398, 7.084, 9.068], [6.63, 3.838, 13.091], [5.23, 0.221, 14.477], [7.248, 3.689, 11.581], [0.366, 4.821, 10.15], [9.755, 0.398, 10.803], [4.17, 6.498, 17.765], [0.859, 4.083, 12.618], [3.985, 4.706, 6.437], [8.671, 2.932, 11.461], [4.452, 9.608, 13.62], [5.349, 4.508, 5.511], [6.988, 3.467, 7.345], [6.154, 2.774, 10.795], [8.522, 4.335, 14.922], [10.188, 5.199, 8.75], [9.614, 4.097, 7.712], [9.278, 1.214, 13.298], [8.946, 6.193, 9.034], [3.477, 3.138, 6.676], [2.826, 3.682, 10.962], [4.702, 2.614, 8.757], [6.979, 8.138, 17.311], [8.814, 1.276, 11.787], [1.247, 3.793, 11.039], [4.295, 1.884, 7.373], [0.238, 1.027, 9.71], [2.595, 9.152, 6.328], [4.532, 5.652, 7.688], [8.241, 4.316, 5.379], [0.747, 9.041, 8.246], [0.746, 2.364, 10.458], [0.13, 0.284, 16.406], [7.679, 7.678, 11.159], [8.07, 8.852, 13.575], [8.18, 1.117, 6.341], [0.695, 7.567, 5.969], [9.844, 1.242, 8.35], [0.072, 10.287, 6.147], [0.232, 5.026, 5.498], [1.658, 0.188, 9.733], [2.716, 5.594, 5.912], [6.854, 4.629, 6.194], [5.634, 1.477, 6.56], [7.288, 1.22, 8.752], [0.248, 6.557, 13.648], [9.772, 1.103, 6.699], [6.914, 3.988, 14.703], [5.046, 8.304, 7.14], [3.22, 8.6, 8.87], [7.193, 5.11, 10.74], [7.653, 6.541, 10.014], [6.85, 6.189, 6.703], [1.758, 9.004, 9.53], [0.929, 5.877, 7.927], [10.278, 2.436, 5.9], [7.071, 7.972, 12.695], [7.044, 1.832, 7.256], [8.47, 8.035, 16.724], [3.082, 3.029, 21.608], [3.313, 3.286, 19.177], [1.833, 6.521, 23.195], [5.936, 4.776, 23.618], [6.908, 0.738, 19.838], [0.278, 8.126, 17.555], [0.687, 4.772, 23.621], [1.834, 3.023, 23.194], [8.316, 2.539, 18.585], [8.332, 3.023, 21.609], [4.49, 1.49, 19.918], [10.457, 3.543, 17.331], [9.745, 8.271, 22.09], [7.084, 3.024, 23.195], [3.661, 8.53, 14.717], [10.391, 2.921, 19.313], [0.689, 8.272, 23.615], [4.496, 8.275, 22.09], [5.611, 10.025, 21.805], [5.721, 7.991, 16.303], [5.846, 5.165, 17.873], [9.743, 1.171, 20.071], [0.689, 1.274, 23.618], [8.33, 6.526, 21.608], [6.993, 4.768, 19.701], [6.941, 6.524, 13.407], [3.646, 8.206, 16.726], [3.13, 4.777, 23.567], [8.576, 6.1, 19.149], [0.359, 6.52, 21.805], [7.843, 4.959, 17.414], [1.855, 6.998, 16.464], [2.777, 6.007, 13.278], [5.157, 10.119, 19.315], [6.78, 7.005, 18.494], [0.361, 3.024, 21.804], [3.08, 10.023, 21.607], [1.929, 5.06, 19.094], [9.746, 4.772, 22.092], [3.034, 3.717, 17.22], [4.366, 4.92, 19.93], [8.623, 10.147, 19.398], [10.206, 6.224, 17.807], [8.381, 1.277, 23.566], [1.832, 10.022, 23.192], [3.098, 6.674, 19.527], [9.307, 8.2, 19.613], [1.975, 8.131, 18.685], [9.746, 1.274, 22.091], [5.938, 1.274, 23.62], [7.082, 6.524, 23.194], [6.675, 2.777, 19.8], [3.131, 8.274, 23.565], [1.444, 5.028, 17.025], [3.13, 1.275, 23.56], [4.498, 8.33, 19.968], [8.378, 4.775, 23.563], [4.496, 4.775, 22.091], [9.745, 4.697, 20.019], [8.381, 8.274, 23.567], [8.33, 10.025, 21.609], [8.539, 3.139, 16.705], [5.61, 3.024, 21.806], [3.081, 6.524, 21.608], [5.939, 8.276, 23.617], [1.682, 2.225, 19.225], [0.357, 10.023, 21.805], [6.896, 2.535, 15.501], [4.498, 1.274, 22.089], [7.084, 10.024, 23.196], [5.61, 6.526, 21.803], [5.137, 0.275, 10.23], [6.903, 9.548, 18.178], [3.855, 1.562, 16.083], [10.169, 10.222, 17.944], [7.551, 0.33, 14.523], [4.834, 6.461, 14.114], [9.324, 1.242, 16.011], [5.83, 4.896, 15.559], [1.676, 8.29, 13.012], [5.456, 3.175, 18.223], [8.81, 6.829, 14.717], [3.376, 1.229, 10.896], [4.657, 4.574, 9.942], [0.232, 2.534, 14.377], [4.097, 9.988, 17.607], [5.492, 8.562, 12.802]]}, "structure_after_r2SCAN": {"cell_angstrom": [10.5, 10.5, 29.0], "elements": "Si O Si O Si O Si Si O O O Si O Si O O O Si O O O O Si O Si O O O O Si O O O O O O Si Si Si Si Si O O O O O Si O O O O O O O O O Si O O O Si Si O O O Si O Si O O Si Si O O Hf Hf O O Hf O Hf O O O O Hf Hf O Hf O Hf O O Hf O O O O O Hf O Hf O O O O Hf O O O O Hf O O Hf O O Hf Hf O O Hf O Hf Hf O Hf O O O Hf O O O Hf O O O O O O Hf Hf O O O Sr O Ca Ca O O Ca O Ca Ca Sr Ca O O", "tags": "0101000011111101111111011001100100101110100001111000001000010100110100101212211221211221122211122111212111112212111122111222121212212212221212221111111111111111", "positions_angstrom": [[3.743, 9.258, 7.477], [1.725, 4.37, 14.852], [0.996, 9.025, 6.635], [0.73, 9.146, 15.496], [5.669, 6.847, 7.643], [3.729, 0.395, 7.69], [1.188, 6.043, 6.316], [9.689, 3.949, 6.084], [7.386, 0.684, 11.468], [1.741, 1.053, 15.68], [3.43, 10.137, 12.623], [6.44, 1.151, 10.173], [1.445, 8.239, 10.858], [1.658, 5.298, 13.489], [6.398, 7.084, 9.068], [6.741, 3.801, 13.021], [5.495, 0.184, 14.297], [7.291, 3.659, 11.489], [0.366, 4.794, 10.132], [9.746, 0.314, 10.73], [4.564, 6.387, 17.518], [1.019, 4.047, 12.522], [3.985, 4.706, 6.437], [8.705, 2.908, 11.312], [4.671, 9.579, 13.477], [5.349, 4.508, 5.511], [6.988, 3.467, 7.345], [6.16, 2.741, 10.766], [8.807, 4.26, 14.694], [10.188, 5.199, 8.75], [9.614, 4.097, 7.712], [9.429, 1.256, 13.179], [8.946, 6.193, 9.034], [3.477, 3.138, 6.676], [2.846, 3.583, 10.776], [4.702, 2.614, 8.757], [7.382, 8.039, 17.1], [8.873, 1.273, 11.701], [1.283, 3.74, 10.939], [4.295, 1.884, 7.373], [0.248, 0.981, 9.684], [2.595, 9.152, 6.328], [4.532, 5.652, 7.688], [8.241, 4.316, 5.379], [0.747, 9.041, 8.246], [0.705, 2.314, 10.462], [0.482, 0.155, 16.131], [7.813, 7.682, 11.084], [8.284, 8.812, 13.488], [8.18, 1.117, 6.341], [0.695, 7.567, 5.969], [9.844, 1.242, 8.35], [0.072, 10.287, 6.147], [0.232, 5.026, 5.498], [1.676, 0.171, 9.719], [2.716, 5.594, 5.912], [6.854, 4.629, 6.194], [5.634, 1.477, 6.56], [7.288, 1.22, 8.752], [0.577, 6.473, 13.606], [9.772, 1.103, 6.699], [7.197, 3.913, 14.584], [5.046, 8.304, 7.14], [3.22, 8.6, 8.87], [7.188, 5.099, 10.688], [7.666, 6.535, 9.982], [6.85, 6.189, 6.703], [1.761, 8.987, 9.535], [0.929, 5.877, 7.927], [10.278, 2.436, 5.9], [7.259, 7.955, 12.623], [7.044, 1.832, 7.256], [8.876, 7.898, 16.524], [3.537, 2.931, 21.352], [3.758, 3.184, 18.955], [2.289, 6.423, 22.939], [6.392, 4.677, 23.362], [7.357, 0.65, 19.613], [0.699, 8.001, 17.248], [1.142, 4.674, 23.365], [2.289, 2.925, 22.939], [8.76, 2.441, 18.351], [8.787, 2.924, 21.353], [4.918, 1.39, 19.686], [10.873, 3.445, 17.078], [10.2, 8.173, 21.834], [7.539, 2.925, 22.939], [3.929, 8.498, 14.591], [10.832, 2.822, 19.059], [1.144, 8.174, 23.359], [4.951, 8.177, 21.834], [6.066, 9.927, 21.549], [6.1, 7.947, 16.114], [6.245, 5.077, 17.672], [10.202, 1.062, 19.813], [1.144, 1.175, 23.362], [8.786, 6.428, 21.352], [7.439, 4.67, 19.488], [7.157, 6.491, 13.305], [4.025, 8.155, 16.587], [3.585, 4.678, 23.311], [9.001, 6.008, 18.92], [0.815, 6.422, 21.549], [8.273, 4.868, 17.205], [2.248, 6.884, 16.183], [3.085, 5.889, 13.044], [5.592, 10.038, 19.088], [7.181, 6.904, 18.276], [0.817, 2.925, 21.548], [3.535, 9.924, 21.351], [2.354, 4.969, 18.878], [10.202, 4.673, 21.836], [3.46, 3.63, 17.009], [4.814, 4.854, 19.671], [9.066, 10.047, 19.158], [10.646, 6.121, 17.576], [8.836, 1.179, 23.31], [2.288, 9.924, 22.936], [3.529, 6.57, 19.282], [9.745, 8.102, 19.392], [2.476, 8.056, 18.328], [10.202, 1.176, 21.835], [6.393, 1.175, 23.364], [7.537, 6.426, 22.938], [7.136, 2.684, 19.563], [3.586, 8.175, 23.309], [1.864, 4.934, 16.803], [3.585, 1.177, 23.304], [4.933, 8.229, 19.711], [8.833, 4.676, 23.307], [4.951, 4.676, 21.835], [10.191, 4.603, 19.767], [8.836, 8.176, 23.311], [8.785, 9.927, 21.353], [8.939, 3.062, 16.489], [6.065, 2.926, 21.55], [3.536, 6.426, 21.352], [6.394, 8.178, 23.362], [2.123, 2.13, 18.968], [0.813, 9.924, 21.549], [7.22, 2.465, 15.378], [4.953, 1.175, 21.833], [7.539, 9.926, 22.94], [6.065, 6.427, 21.548], [5.208, 0.204, 10.18], [7.336, 9.448, 17.961], [4.177, 1.496, 15.874], [10.597, 10.073, 17.668], [7.794, 0.274, 14.434], [5.076, 6.385, 14.024], [9.675, 1.13, 15.818], [6.169, 4.844, 15.476], [1.863, 8.299, 13.035], [5.878, 3.081, 18.028], [9.081, 6.718, 14.519], [3.461, 1.221, 10.749], [4.678, 4.601, 9.949], [0.55, 2.438, 14.179], [4.526, 9.95, 17.404], [5.683, 8.51, 12.679]]}, "run_times": ["melt and quench of 2 cells with the learned potential PET-MAD, 64 runs (160 atoms): 1,913 to 5,039 s each on 4 vCPUs (AMD EPYC, Intel Xeon).", "r²SCAN relaxation, 128 runs (160 atoms): 140 to 830 s each on 16 vCPUs (AMD EPYC, Intel Xeon).", "HSE06 single point, 4 runs (160 atoms): 437 to 638 s each on 16 vCPUs (AMD EPYC)."]}